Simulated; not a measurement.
{"formula": "AgAuGa2S4", "space_group": "I-4", "property": "elastic stiffness", "method": {"name": "r²SCAN, from the stresses under small strains with the atoms relaxed, at 0 K", "program": "dft", "known_error": "In our tests of r²SCAN on semiconductors and insulators without moments, the bulk modulus was typically 6% from the measured one (167 crystals), and the shear modulus 4%, mostly too high (57)."}, "notes": ["The values leave out spin–orbit coupling.", "The remaining notes are on the crystal's structure and ground state.", "r²SCAN puts Cu's and Ag's filled d levels too high, so such a compound's gap is typically 0.6 to 1.1 eV too narrow, and can close."], "caution": "Some of these results are doubtful; see the notes after them.", "structure": {"cell": {"a": 5.699, "c": 10.501}, "sites": [["Ag", "2a", 0, 0, 0], ["Au", "2c", 0, 0.5, 0.25], ["Ga", "2b", 0, 0, 0.5], ["Ga", "2d", 0, 0.5, 0.75], ["S", "8g", 0.2142, 0.2479, 0.6261]], "relaxed_in": "r²SCAN", "starting_structure": "a calculated one from the Open Quantum Materials Database"}, "values": {"bulk_modulus_GPa": null, "shear_modulus_GPa": null, "young_modulus_GPa": null, "poisson_ratio": null, "elastically_stable": null, "elastic_constants_GPa": null, "density_g_per_cm3": 5.57}, "ground_state": {"method": "r²SCAN", "program": "dft", "energy_above_hull_meV_per_atom": 53, "magnetic_order": "none"}, "notes_on_the_results": {"notes": ["A strain of about 1% moves atoms by up to 0.81 Å, and that cell ends about 12 meV per atom below the relaxed crystal. So the crystal is unstable, or only a small barrier keeps it from a lower structure, and there are no reliable elastic constants. Atoms of the site Au move furthest, one of them roughly along b, under the strain ε₃ = +1%, ε₄ = +1.5%, ε₆ = +1.5% (x along a and y in the plane of a and b).", "A linear fit to the stresses all the same gives, in GPa, C₁₁ = 57.8, C₁₂ = 93.7, C₁₃ = 48.5, C₃₃ = 69.8, C₄₄ = −23.9, C₆₆ = 22.6, C₁₆ = −7.3 (atoms relaxed under strains of about 1%, x along a and y in the plane of a and b). By those the crystal would be mechanically unstable, but such a fit can't show that it is. These numbers may be far off, and don't count as results.", "That fit includes the lower structure's stress, so its numbers aren't this crystal's."]}, "run_times": {"this_property": ["r²SCAN relaxation in a fixed cell for the elastic constants, 4 runs (8 atoms, 300 k-points): from 37 s (9 steps) to 86 s (12 steps) on 16 vCPUs (AMD EPYC), summing to 4.1 min."]}}